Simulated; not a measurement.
{"formula": "YV2Al20", "space_group": "Fd-3m", "property": "surface energy and work function", "of": {"face": "(1 1 0)", "terminations": ["5 Al, with 2 Al at 0.99 Å beneath it as cut", "YVAl5, with 5 Al at 1.38 Å beneath it as cut"]}, "method": {"name": "r²SCAN on a slab", "program": "dft", "known_error": "In our r²SCAN tests, work functions were 0.2 eV too low on average and up to 0.7 (37 faces of 16 crystals), and five elements' mean surface energies within 21% of measurement; compounds' are untested."}, "notes": ["The surface stress is rough: in our test on one face of a metal, it went from 0.8 to 1.9 N/m with the mesh and the thickness.", "The slab's two sides differ, so its energy and stress are their means, and any pair of numbers is in the order of the terminations.", "The slab is bare and stoichiometric. A learned potential (PET-OMat) chose its cut and starting positions, from which r²SCAN relaxed it, with its middle held. A reconstruction may have been missed, and no other thickness was tried."], "values": {"mean_surface_energy_J_per_m2": 1.29, "work_function_eV": [4.09, 4.15], "mean_tensile_surface_stress_averaged_over_directions_N_per_m": 1.5, "outer_atoms_move_out_from_slab_middle_A": [{"Al": {"least": -0.12, "greatest": 0.07}}, {"Y": -0.27, "V": -0.19, "Al": {"least": -0.37, "greatest": 0.4}}]}, "structure": {"origin_choice": 2, "cell": {"a": 14.397}, "sites": [["Y", "8a", 0.125, 0.125, 0.125], ["V", "16d", 0.5, 0.5, 0.5], ["Al", "16c", 0, 0, 0], ["Al", "48f", 0.4868, 0.125, 0.125], ["Al", "96g", 0.0589, 0.0589, 0.3257]], "relaxed_in": "r²SCAN", "starting_structure": "a measured one from the Crystallography Open Database", "slab": {"atoms": 138, "thickness_A": 15.3, "surface_cell": {"a": 10.18, "b": 14.4, "gamma": 90.0}}}, "ground_state": {"method": "r²SCAN", "program": "dft", "energy_above_hull_meV_per_atom": 0, "magnetic_order": "none"}, "notes_on_the_results": {"notes": ["The cut breaks 38.2 Al–Al (2.68 to 3.08 Å), 8.2 Y–Al (3.12 to 3.19 Å) and 6.8 V–Al (2.55 to 2.78 Å) bonds per nm², for the two new faces together.", "Another cut of this face gives 1.3 J/m², as the mean of its two sides.", "Another cut of this face gives 1.32 J/m²."]}, "run_times": {"this_property": ["The learned potential PET-OMat, first guess at the structure, which DFT may not use (46 atoms): 8 s on 4 vCPUs (Intel Xeon).", "The learned potential PET-OMat, screening and relaxations of candidate slabs, 5 runs: from 9 s (at most 112 atoms) to 2.6 min (at most 200 atoms, 5 faces) on 16 vCPUs, summing to 7.8 min.", "r²SCAN relaxation in a fixed cell, 7 runs (cell with vacuum): from 54 s (92 atoms, 16 k-points, 5 steps) to 3.9 min (138 atoms, 12 k-points, 5 steps) on 16 vCPUs (AMD EPYC), summing to 15 min.", "r²SCAN single point, 10 runs: from 51 s (92 atoms, 36 k-points, cell with vacuum) to 4.6 min (138 atoms, 24 k-points, cell with vacuum) on 16 vCPUs (AMD EPYC), summing to 21 min.", "Together these used 12 vCPU-hours.", "These runs were for 7 cuts of its faces together."]}}